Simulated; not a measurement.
{"formula": "ZnGaAlO4", "space_group": "Imma", "property": "point defect", "of": {"defect": "Al vacancy"}, "method": {"name": "HSE06 supercell at one k-point, with the atoms held where r²SCAN left them after a search in PBEsol, and corrected for its size", "program": "VASP 6.6.1, with our DFT code for the band gap and the permittivities, and pydefect 0.10.1 for the correction", "known_error": "This sort of defect wasn't checked systematically, but donors' levels deeper than 0.1 eV were 0.3 eV from measured ones on average, and anion vacancies' 0.5 eV; it binds localised holes less deeply than our study in r²SCAN, by up to 2 eV in the widest gaps."}, "notes": ["Charges from +3 to −3 were calculated, in a supercell of 84 atoms whose images lie 10.0 Å apart. There, at one mean-value k-point, away from Γ, VASP relaxed 54 defect structures with PBEsol, and then, with r²SCAN, the best at each charge that the defect held. A relaxation stops, often at its first step in the second functional, once it is predicted to gain under 4 meV more in the first or 8 meV in the second, and that gain is counted. One that runs out of steps may have up to 50 meV left. The size correction (after Kumagai and Oba) uses a static permittivity of 9.4 to 9.7 by axis.", "The remaining notes are on the crystal's structure and ground state.", "The gap in r²SCAN is typically 20 to 30% too narrow, by our tests."], "caution": "Some of these results are doubtful; see the notes after them.", "values": {"stable_charges": null, "transition_levels": null}, "structure": {"cell": {"a": 5.76, "b": 5.835, "c": 8.22}, "sites": [["Zn", "4e", 0, 0.25, 0.6266], ["Ga", "4a", 0, 0, 0], ["Al", "4c", 0.25, 0.25, 0.25], ["O", "8h", 0, 0.0309, 0.2414], ["O", "8i", 0.2298, 0.25, 0.0176]], "relaxed_in": "r²SCAN", "starting_structure": "a calculated one from the Alexandria database"}, "ground_state": {"method": "r²SCAN", "program": "our DFT code", "energy_above_hull_meV_per_atom": 8, "magnetic_order": "none"}, "notes_on_the_results": {"notes": ["VASP then ran HSE06 on five of the defect's structures and on the perfect cell, with the atoms held. Those are the states that were stable in r²SCAN or might become so, and the hybrid hasn't tested any other charge. The valence-band top is the perfect cell's highest level, moved by r²SCAN's step from its k-point to the true top, and the gap of 5.1 eV is HSE06's by our DFT code.", "Its levels in HSE06 aren't settled, since not every run finished soundly.", "Counting from the valence-band top, the study from r²SCAN's energies, in the same gap, has (+2/+1) at 0.57 eV; (+1/−2) unsettled at 1.38 eV; (−2/−3) at 2.81 eV. That study's energy at a charge of −2 isn't plain r²SCAN's, whose self-interaction tends to spread a carrier. The trapped hole's energy is taken from its orbital, as calculated in the same structure without that carrier. Not all of that study's levels are settled.", "These further numbers aren't settled. By HSE06's own states, at +2, +1, −2 and −3, (+2/+1) lies 0.34 eV above the valence-band top, (+1/−2) lies 1.65 eV above the valence-band top and (−2/−3) lies 2.17 eV above the valence-band top."]}, "run_times": {"this_property": ["Our DFT code, r²SCAN single point (14 atoms, 4×4×4 k-mesh): 5 s on 4 vCPUs (Intel Xeon 6975P-C).", "Our DFT code, HSE06 single point with band energies (14 atoms, 48 k-points, bands at 2 k-points): 25 s on 16 vCPUs (Intel Xeon).", "Our DFT code, r²SCAN single point with band energies (14 atoms, 5×5×5 k-mesh, bands at 4 k-points): 9 s on 4 vCPUs (Intel Xeon 6975P-C).", "Our DFT code, r²SCAN DFPT Γ-point phonons, permittivity and Born charges with their ground state (14 atoms, 4×4×4 k-mesh, further k-points of its own for the field's response): 63 s on 4 vCPUs (Intel Xeon 6975P-C).", "pydefect, finite-size charge corrections, 73 runs: 2 to 5 s each on 4 vCPUs, summing to 3.1 min.", "Its runs, timed or not, include those on the perfect crystal, and the semilocal search for the defect's structures."]}}